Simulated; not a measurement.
{"formula": "RhGaGe2", "space_group": "Cmcm", "property": "electric field gradients and quadrupole couplings", "method": {"name": "r²SCAN", "program": "dft", "known_error": "In our tests on 74 crystals, 83 quadrupole couplings of various elements lay typically 10% from the measured ones, and within 25% four times in five, though small ones can be far off."}, "notes": ["The gradients are for atoms at rest. Vzz is the tensor's principal value of largest size. A coupling is the size of eQVzz/h, for the isotope's tabulated quadrupole moment Q (Stone, IAEA, INDC(NDS)-0833, 2021)."], "caution": "Some of these results are doubtful; see the notes after them.", "structure": {"cell": {"a": 3.853, "b": 8.594, "c": 7.957}, "sites": [["Rh", "4c", 0, 0.2091, 0.25], ["Ga", "4c", 0, 0.9173, 0.25], ["Ge", "8f", 0, 0.3588, 0.5424]], "relaxed_in": "r²SCAN", "starting_structure": "a calculated one from the Alexandria database"}, "values": {"sites": {"Rh": {"Vzz_1e21_V_per_m2": 0.9, "asymmetry": 0.76}, "Ga": {"Vzz_1e21_V_per_m2": 12.8, "asymmetry": 0.63, "Vzz_axis": "along c", "isotope": "69Ga", "quadrupole_coupling_size_MHz": 52.9, "highest_NQR_line_MHz": 28.2}, "Ge": {"Vzz_1e21_V_per_m2": 4.3, "asymmetry": 0.35, "isotope": "73Ge", "quadrupole_coupling_size_MHz": 20.4, "highest_NQR_line_MHz": 3.36}}}, "ground_state": {"method": "r²SCAN", "program": "dft", "energy_above_hull_meV_per_atom": 143, "magnetic_order": "none"}, "notes_on_the_results": {"notes": ["By Löwdin's projections, Ga's p orbital along the axis of Vzz holds 0.43 electrons, and the two across it 0.68 each on average. These counts move charge from anions to cations, so they compare only between sites with like neighbours, and to about 0.03 electron. In our tests such counts followed large changes of a gradient, but not always those of about 10%.", "At Rh and Ge, a coarser mesh of k-points may change the gradient by up to a quarter, or by 0.04 × 10²¹ V/m² where it is small."]}, "run_times": {"this_property": ["r²SCAN single point with electric field gradients, 2 runs (8 atoms): 10 s (1,512 k-points) and 13 s (3,456 k-points) on 16 vCPUs (AMD EPYC).", "r²SCAN single point (8 atoms, 800 k-points): 40 s on 4 vCPUs (AMD EPYC).", "Together these used 8.8 vCPU-minutes."]}}